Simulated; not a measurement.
{"step": "SiCl2OC(CH3)(CHC(CH3)(O))* → acac* + SiCl2*", "abbreviations": {"acac": "acetylacetonate, C5H7O2"}, "face": "NiSi(111)", "about": "Part of a network of reactions for the thermal atomic layer deposition of NiSi on itself. The slab was cut from the crystal at rev-vdW-DF2's lattice (a = 5.156, b = 3.364, c = 5.600 Å), and is 8.2 Å thick, with its lowest 57% of atoms held and Ni and Si outermost. In rev-vdW-DF2 it had the lowest surface energy, by only 1 to 3%, of 39 endings of 9 low-index faces that aren't polar, each in its smallest cell, at chemical potentials midway between those of the film's equilibria with its two neighbouring solids. In rev-vdW-DF2's tests of this slab with Cl, CO and an adatom, a finer k-mesh than the energies' moved an energy of adsorption by up to 0.01 eV (0.8%), a wider cell (where the site was the same) by 0.009 eV (0.7%), and more held layers by 0.03 eV (2.3%), where the percentages are of those energies' mean size.", "method": "Plane-wave PAW DFT in our DFT code. rev-vdW-DF2 made the structures and vibrations, from starts that learned potentials proposed, and r²SCAN+rVV10, optB88-vdW and RPBE are single points on those structures. optB88-vdW is close kin to rev-vdW-DF2, so their agreement shows little, and RPBE has no dispersion, so it binds large fragments too weakly. A star marks what is adsorbed. Each fragment is alone in its cell on a clean face, where a film that grows is crowded and rough. Energies are electronic, with no zero-point energy unless they say so. The slab is Ni56Si64, with its lowest 68 atoms held, in a cell of 1.54 nm² by 25 Å, with a dipole correction. Its k-mesh is 2×2 shifted for structures and 3×3 shifted for energies, which are extrapolated from a Gaussian smearing of 0.2 eV. Each energy had a search for lower electronic states. rev-vdW-DF2's also tested for a magnet, and the other methods have spin only where it found one. Wavenumbers are with the slab held still, so by the reduced mass the stretch of a bond to one of its atoms is too low, by up to about half where that atom is much the lighter. Reactants and products are each at their lowest found, and apart, from runs that aren't among those timed here. Atoms count as bonded within 1.22 times the sum of their covalent radii plus 0.1 Å, and hollows of different stacking aren't told apart.", "search": "The learned potential PET-MAD began 18 scans and 40 guesses with the bonds half made, and refined the lowest, which it also tried at 24 other places. Another learned potential climbed from 32 copies of the lowest tops. DFT tried 2 of the lowest paths, and a lower one may exist. Moves between sites and conformers are taken to be faster than the step. One calculator jumped between all these structures, which is the likely cause of any warning on its trajectory's energy.", "known_errors": ["Against 15 barriers of small molecules on Ru, Rh, Ir and NiAl, derived from measurements (three are those of functionals that match molecular beams, one of them RPBE), the mean absolute error was 0.41 eV (46% of the mean size) in rev-vdW-DF2, 0.50 (55%) in r²SCAN+rVV10, 0.35 (39%) in optB88-vdW and 0.16 (18%) in RPBE. On average rev-vdW-DF2 put the 7 from the gas 0.56 eV (77%) too low, the 5 splittings on the surface 0.29 eV (31%) too low and the 3 recombinations 0.28 eV (22%) too high. In rev-vdW-DF2, 29 differences between them of over 0.2 eV (0.87 on average) were 58% off, and 86% had the right sign. So rev-vdW-DF2 missed our pass mark (0.2 eV and 25%, with differences under 50% off and 85% right in sign). RPBE met it. Trends between faces are barely tested. No measured case had a halogen, a precursor or a large ligand, or was on Mo or a silicide.", "A random 162 steps were searched again on PET-MAD alone, about three times as hard and from another seed. In rev-vdW-DF2 its top was over 0.1 eV lower (about 14% of a typical barrier) in 24, and that much higher in 11. Only 10 of the lower ones were converged saddles that lead to the products, and those were at most 0.5 eV lower.", "As a test of the program alone, VASP made r²SCAN+rVV10 single points on the same structures for 1099 steps of smaller fragments without spin. Its barriers differed from our DFT code's by a mean 0.004 eV (0.6% of their mean size), and by at most 0.03."], "outcome": "The top is a saddle that was converged on DFT's forces, with a negative curvature along its mode. DFT relaxations from its two sides gave the structures before and after it. Those could stop at 0.05 eV/Å, so either may be a shelf and no true minimum.", "top_above_the_reactants_eV": {"rev-vdW-DF2": 1.1, "r²SCAN+rVV10": 1.22, "optB88-vdW": 1.06, "RPBE": 0.78, "range": "0.44 eV, 42% of their mean size (0.16 eV without RPBE)"}, "reaction_energy_eV": {"rev-vdW-DF2": 0.16, "r²SCAN+rVV10": 0.2, "optB88-vdW": 0.12, "RPBE": -0.34, "range": "0.54 eV, 263% of their mean size (0.08 eV without RPBE)", "signs": "differ, but only by RPBE's"}, "rates": {"about": "By transition-state theory, at kT/h over the highest in free energy of the top and the two sides, with no tunnelling, diffusion or count of equivalent paths. Where two fragments meet, a constant is per site, and is to be multiplied by both coverages. The adsorbate's atoms vibrate harmonically on a rigid slab, with imaginary modes and those under 50 cm⁻¹ raised to that, which understates the entropy of what is loosely bound.", "°C": [200, 300, 400], "forward": {"rev-vdW-DF2_zero_point_change_to_the_top_eV": -0.05, "rev-vdW-DF2_prefactor_over_the_top_at_300_°C_per_s": "8.7e+13", "log10_rate_constant_per_s": {"rev-vdW-DF2": [2.7, 4.7, 6.1], "r²SCAN+rVV10": [1.4, 3.6, 5.2], "optB88-vdW": [3.0, 5.0, 6.4], "RPBE": [6.1, 7.5, 8.5], "range": [4.7, 3.9, 3.3], "range_without_RPBE": [1.6, 1.4, 1.2]}}, "backward": {"rev-vdW-DF2_zero_point_change_to_the_top_eV": -0.04, "rev-vdW-DF2_prefactor_over_the_top_at_300_°C_per_s": "4.7e+12", "log10_rate_constant_per_s": {"rev-vdW-DF2": [3.0, 4.7, 5.9], "r²SCAN+rVV10": [2.3, 4.1, 5.4], "optB88-vdW": [3.0, 4.7, 5.9], "RPBE": [1.1, 3.2, 4.6], "range": [1.9, 1.5, 1.3], "range_without_RPBE": [0.7, 0.6, 0.5]}}}, "in_rev-vdW-DF2": {"apart": {"SiCl2OC(CH3)(CHC(CH3)(O))*": "C to 1 Si (×3); O to 1 Ni and 1 Si; Si to 1 Ni", "acac*": "O to 1 Si (×2); C to 1 Si", "SiCl2*": "Si to 2 Si"}, "along_the_path": {"before": {"eV_against_the_top_on_the_structures_mesh": -0.79, "parting_O14–Si15_Å": 1.75, "bonded": "C to 1 Si (×2); O to 1 Si; Si to 1 Ni"}, "top": {"eV_against_the_top_on_the_structures_mesh": 0.0, "parting_O14–Si15_Å": 1.85, "bonded": "C to 1 Si (×2); O to 1 Si; Si to 1 Ni and 1 Si"}, "after": {"eV_against_the_top_on_the_structures_mesh": -0.81, "parting_O14–Si15_Å": 3.19, "bonded": "C to 1 Si (×2); O to 1 Si; O to 1 Ni; Si to 2 Si"}}, "at_the_top": {"bonds_to_the_slab_Å": {"C5–Si(s)": [2.02], "O6–Si(s)": [1.69], "C7–Si(s)": [1.98], "Si15–Si(s)": [2.42], "Si15–Ni(s)": [2.83]}, "own_bonds_Å": {"C1–C5": 1.52, "C5–O6": 1.43, "C5–C7": 1.6, "C7–C9": 1.46, "C9–C10": 1.48, "C9–O14": 1.31, "O14–Si15": 1.85, "Si15–Cl16": 2.11, "Si15–Cl17": 2.09}, "bader_charge_e": -1.93, "bader_charges_e": {"C1": 0.03, "C5": -0.01, "O6": -1.31, "C7": -0.52, "C9": 0.67, "C10": 0.01, "O14": -1.29, "Si15": 1.71, "Cl16": -0.74, "Cl17": -0.74}, "work_function_eV": {"clean": 4.92, "with_it": 4.31}, "d_band_centre_of_the_bonded_atoms_when_clean_eV": -2.01, "largest_move_of_a_slab_atom_Å": 0.39, "wavenumbers_cm-1": "77i 22i 53 65 82 95 115 157 168 177 197 222 226 255 268 294 315 366 422 452 465 485 521 589 639 660 712 852 882 972 977 1012 1028 1070 1083 1170 1260 1323 1332 1348 1402 1416 1428 1431 2926 2932 2972 2977 2997 3016 3062", "structure_Å": "C1 0.00 0.00 2.69; H2 -1.02 0.35 2.49; H3 -0.03 -0.66 3.58; H4 0.62 0.88 2.90; C5 0.52 -0.75 1.47; O6 -0.34 -1.86 1.23; C7 2.03 -1.25 1.72; H8 2.55 -0.43 2.24; C9 2.11 -2.48 2.50; C10 2.52 -2.52 3.92; H11 2.66 -1.51 4.33; H12 3.44 -3.10 4.04; H13 1.74 -3.05 4.50; O14 1.78 -3.59 1.89; Si15 2.36 -5.34 1.84; Cl16 4.33 -5.00 2.52; Cl17 1.37 -6.11 3.51; Si(s) 0.37 0.35 -0.21; Si(s) -0.32 -2.55 -0.31; Si(s) 2.84 -1.55 -0.06; Si(s) 1.21 -5.99 -0.20; Ni(s) 1.70 -3.64 -0.33"}}, "notes": ["Whatever has over nine atoms other than H is in a wider cell than the rest. Each energy is taken against its own cell's clean slab."], "doubts": ["Some of these results are doubtful; see the notes after them."], "notes_on_the_results": {"doubts": ["SiCl2OC(CH3)(CHC(CH3)(O))* moves an atom of the slab by 0.77 Å, so it doesn't simply lie on the face as that was cut."]}, "run_times": ["a search for a fragment's poses with the learned potential PET-MAD (137 atoms): 1,173 s on 16 vCPUs (AMD EPYC).", "a search for a step's saddles with the learned potential PET-MAD (137 atoms): 2,034 s on 16 vCPUs (AMD EPYC).", "rev-vdW-DF2 search for a saddle and its ends in our DFT code, with the learned potential PET-MAD choosing the steps (137 atoms): 1,246 s on 16 vCPUs (AMD EPYC).", "rev-vdW-DF2 relaxation of a slab in our DFT code (120 atoms): 55 s on 16 vCPUs (AMD EPYC).", "rev-vdW-DF2 single point on a slab in our DFT code, with a search for lower electronic states, 3 runs (120 to 137 atoms): 33 to 1,328 s each on 16 vCPUs (AMD EPYC, Intel Xeon).", "r²SCAN+rVV10 single point on a slab in our DFT code, with a search for lower electronic states, 2 runs (120 to 137 atoms): 240 to 370 s each on 16 vCPUs (AMD EPYC).", "optB88-vdW single point on a slab in our DFT code, with a search for lower electronic states, 2 runs (120 to 137 atoms): 115 to 140 s each on 16 vCPUs (AMD EPYC).", "RPBE single point on a slab in our DFT code, with a search for lower electronic states, 2 runs (120 to 137 atoms): 62 to 73 s each on 16 vCPUs (AMD EPYC).", "searches for saddles and their ends with a learned potential, and not DFT (137 atoms): 19 s on one shared H100.", "rev-vdW-DF2 force constants of an adsorbate by finite differences in our DFT code, 3 runs (137 atoms): 705 to 977 s each on 16 vCPUs (AMD EPYC)."]}